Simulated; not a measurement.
{"material": "Im-3m Cr(100) on Fm-3m PbSe(100)", "family": "metals on semiconductors and insulators", "design": {"substrate": "PbSe", "film": "Cr", "fit": 1}, "method": "One abrupt interface between two stoichiometric slabs in vacuum, at 0 K, with the film strained to the substrate. Indices are on the axes of each space group's standard setting. Each crystal was relaxed beforehand in r²SCAN+rVV10 in VASP. The learned potential PET-MAD ranked its faces and endings, and with D3 chose the arrangement, and but for magnetic metals and some other magnets set the film's thinning and inner displacements and each slab's far face, which DFT holds as they are. r²SCAN+rVV10 in our DFT code (PAW, 480 eV, dipole correction) relaxed up to 6 Å on each side of the interface, and the same atoms of each slab alone, for up to three pairs of endings. The values are those of the pair with the highest work of separation less the cost of its two cuts, which is the potential's less what the bare slabs gain in DFT. Band edges are those of the unstrained bulk crystals in HSE06, plus any spin–orbit shift, lined up by the atoms' potentials in each slab's middle, and followed to the interface along any field there. The spin–orbit shifts of PbSe are HSE06's own, on that build. They're how far the whole zone's edges move, against the mean potential, when the coupling is turned on.", "check_against_measurements": {"summary": "The barriers were compared with published measurements on 249 pairs, whatever face was measured and with a pair's two barriers related by its measured gap, and were 0.45 eV off for electrons and 0.53 for holes (root mean square), with the largest misses on wide gaps. Their differences between two substrates under one metal beat predicting none, though for electrons only narrowly without the gaps of over 5 eV, but those between two metals on one substrate didn't: they were 0.44 eV off against 0.38, though 70% of those measured at 0.2 eV or more had the right sign. The works were compared with those of 62 pairs, mostly from liquid drops on ceramics or glass and then raised by 28% (the median by which the solid metals' calculated surface energies exceed their liquids' measured surface tensions), and were 0.76 J/m² too high on average, most of all on nitrides, SiC and diamond, and their differences were worse than predicting none (1.04 against 0.54 J/m²). The dipole is unchecked. Where two metals' barriers were calculated to differ by 0.65 eV or more, the measured difference was typically a third of that, so a ranking of metals is the calculation's, and may not hold in real contacts. The 25 electron barriers that were calculated at 0.6 eV or less, with 1.5 eV or more for holes, were 0.5 eV too low on average. About a fifth of the library was added after this comparison: most of its magnets, ordered alloys and semimetals, every crystal of over 24 atoms, and those with Pr, Nd or a noble gas. Eleven electron barriers with those metals, seven of them Cr's, were then 0.77 eV off, or 0.43 without Cr on BN, which was 2.2 eV too low. Three more were stopped unfinished.", "properties": {"electron barrier": {"bar": "missed, with an error in a change of substrate of 0.63 eV, against a bar of 0.40 and 1.31 for predicting no change", "least_change_taken_as_resolved": "0.65 eV"}, "hole barrier": {"bar": "missed, with an error in a change of substrate of 0.80 eV, against a bar of 0.40 and 1.71 for predicting no change", "least_change_taken_as_resolved": "0.8 eV"}}, "failed": {"a barrier's change between two metals on one substrate": "an error of 0.44 eV, against a bar of 0.40 and 0.38 for predicting no change", "work of separation": "an error in a change of 1.04 J/m², against a bar of 0.45 and 0.54 for predicting no change"}}, "known_limit": "Against measurements of liquid metals on crystals with a gap, this method's works of separation did worse than predicting no change. They are those of ideal, clean faces, and can be many times the measured ones, above all on diamond, SiC and nitrides. Our DFT code often warns that a k-mesh, which is shifted off Γ, lacks the crystal's symmetry. For 107 bulk crystals with that warning, the HSE06 gaps were within 0.1 eV of VASP's. Its effect on the slabs is untested.", "warnings": ["r²SCAN makes chromium's moments several times too large, and its real order is a spin-density wave, so these values needn't be real chromium's.", "Chromium's calculated lattice constant is 2.3% over the measured one, so the strains aren't real chromium's.", "Nothing tests how far the two crystals would react in time, or whether this interface could be grown. Other faces, endings or oxygen contents can give very different values."], "caution": "Some of these results are doubtful; see the notes after them.", "substrate": {"formula": "PbSe", "space_group": "Fm-3m", "lattice_lengths_A": [6.145, 6.145, 6.145], "face": "(100)", "cells_in_the_ending": 1, "outer_planes_before_relaxing": "PbSe, PbSe at 3.1 Å", "on_the_relaxed_bare_face": "each element's outermost atom lies at a depth of 0.0 Å for Se and 0.0 Å for Pb", "hse06_gap_eV": 0.15, "r2scan_rvv10_gap_without_spin_orbit_coupling_eV": 0.57, "spin_orbit_coupling_included": true, "bare_ionisation_energy_eV": 4.46, "bare_electron_affinity_eV": 4.3}, "film": {"formula": "Cr", "space_group": "Im-3m", "lattice_lengths_A": [2.951, 2.951, 2.951], "face": "(100)", "cells_in_the_ending": 1, "outer_planes_before_relaxing": "Cr, Cr at 1.5 Å, Cr at 3.0 Å", "space_group_note": "The group is that without the spins. The cell was relaxed in a magnetic order of lower symmetry.", "note": "The lattice lengths are the unstrained crystal's, and the bare levels the strained film's.", "bare_work_function_eV": 3.82}, "fit": "2 cells of Cr(100) on 1 of PbSe(100), with [01-1] along [011], in 18.9 Å² and 32 atoms; the film is strained by +4.1% and +4.1% in the plane and −4.5% along its normal", "values": {"electron_barrier_eV": null, "hole_barrier_eV": null, "work_of_separation_J_per_m2": 1.47, "shortest_distance_across_A": 2.58, "interface_dipole_eV": null}, "standard_errors": {"electron_barrier_eV": null, "hole_barrier_eV": null, "interface_dipole_eV": null}, "definitions": {"electron_barrier_eV": "The substrate's conduction edge less the Fermi level.", "hole_barrier_eV": "The Fermi level less the substrate's valence edge.", "work_of_separation_J_per_m2": "The energy to part the interface into two relaxed slabs, with the film still strained.", "shortest_distance_across_A": "The shortest distance between an atom of the substrate and one of the film.", "interface_dipole_eV": "How far joining raises the film's levels against the substrate's, from where a common vacuum level puts them.", "standard_errors": "Rough allowances for tied endings, a field in a slab, charge in r²SCAN's bands or a semimetal's gap on the k-mesh. They aren't statistical, and leave out the method's own error."}, "search": ["the learned potential PET-MAD, with D3's dispersion, relaxed 32 placings, and has a work of separation of 3.07 J/m² for this one", "PbSe ends, before relaxing and in one cell of its face, in PbSe, PbSe at 3.1 Å", "Cr ends, before relaxing and in one cell of its face, in Cr, Cr at 1.5 Å, Cr at 3.0 Å", "the potential has no spin, and was given V in place of Cr", "in the search, magnetic Cr kept its bulk's structure throughout"], "other_endings": [], "bonding": "shortest distance across 2.58 Å (Cr–Se, the film's atom first); contacts within 1.17 times their covalent radii and 0.7 Å of both atoms' shortest: Cr–Se 26.5 per nm² at 2.58–2.82 Å, Cr–Pb 21.2 per nm² at 3.07–3.13 Å", "magnetism": ["bulk Cr is antiferromagnetic, with 2.7 µB on Cr, which came lowest from 3 collinear starts in VASP's r²SCAN before it was relaxed, by 293 meV for each magnetic atom; longer and non-collinear orders weren't tried, and the real crystal's may differ", "in our DFT code's spheres, which differ from VASP's, its magnetic atoms nearest the interface have 3.2 µB on Cr, against 3.4 µB on Cr at the bare face; inside the slab they have 2.7 µB on Cr", "Cr's cells are counted as magnetic ones, and its slab's moments needn't cancel", "with spins started as in the bulk, the joined cell has 0.0 µB, and its parts 0.0"], "moments_of_the_structures_atoms_bohr_magnetons": [-0.0, -0.0, -0.0, 0.0, -0.0, -0.0, -0.0, -0.0, -0.0, -0.0, -0.0, -0.01, -0.01, 0.01, -0.04, -0.01, -3.41, 2.78, -2.61, 2.74, -2.78, 2.79, -2.75, 3.19, -3.41, 2.78, -2.6, 2.74, -2.75, 2.79, -2.55, 3.18], "structure": {"cell_A": [[4.345, 0.0, 0.0], [0.0, 4.345, 0.0], [0.0, 0.0, 48.0]], "symbols": "Pb Se Pb Se Pb Se Pb Se Pb Se Pb Se Pb Se Pb Se Cr Cr Cr Cr Cr Cr Cr Cr Cr Cr Cr Cr Cr Cr Cr Cr", "substrate_atoms": 16, "positions_from_the_learned_potential_A": [[2.17, 2.17, 7.45], [4.34, 4.34, 7.43], [4.34, 4.34, 10.33], [2.17, 2.17, 10.34], [2.17, 2.17, 13.54], [0.0, 0.0, 13.54], [0.0, 0.0, 16.61], [2.17, 2.17, 16.61], [2.17, 2.17, 19.69], [0.0, 0.0, 19.69], [0.0, 0.0, 22.76], [2.17, 2.17, 22.76], [2.19, 2.1, 25.73], [0.0, 0.03, 25.73], [2.16, 3.91, 28.59], [4.33, 1.73, 29.51], [2.16, 3.89, 40.57], [2.16, 1.72, 39.16], [2.16, 3.89, 37.75], [2.16, 1.72, 36.34], [2.16, 3.89, 34.93], [2.16, 1.72, 33.52], [2.16, 3.89, 32.12], [2.16, 1.72, 30.71], [4.33, 1.72, 40.57], [4.33, 3.89, 39.16], [4.33, 1.72, 37.75], [4.33, 3.89, 36.34], [4.33, 1.72, 34.93], [4.33, 3.89, 33.52], [4.33, 1.72, 32.12], [4.33, 3.89, 30.71]], "relaxed_positions_A": [[2.17, 2.17, 7.45], [4.34, 4.34, 7.43], [4.34, 4.34, 10.33], [2.17, 2.17, 10.34], [2.17, 2.17, 13.54], [0.0, 0.0, 13.54], [0.0, 0.0, 16.61], [2.17, 2.17, 16.61], [2.17, 2.17, 19.69], [0.0, 0.0, 19.69], [0.0, 0.0, 22.76], [2.17, 2.17, 22.76], [2.18, 2.04, 25.68], [0.0, -0.06, 25.73], [2.16, 3.95, 28.5], [4.33, 1.78, 29.29], [2.16, 3.9, 40.78], [2.16, 1.73, 39.37], [2.16, 3.9, 37.96], [2.16, 1.73, 36.55], [2.16, 3.91, 35.06], [2.16, 1.74, 33.6], [2.16, 3.91, 32.13], [2.16, 1.74, 30.71], [4.33, 1.73, 40.78], [4.33, 3.9, 39.37], [4.33, 1.73, 37.96], [4.33, 3.9, 36.55], [4.33, 1.73, 35.05], [4.33, 3.91, 33.6], [4.33, 1.74, 32.11], [4.33, 3.92, 30.71]], "largest_force_eV_per_A": 0.065}, "notes_on_the_results": {"warnings": ["Spin–orbit coupling may close or invert PbSe's gap, so its edges may be out by a few tenths of an eV.", "The Fermi level has reached r²SCAN's own conduction band, whose carriers hold it back, so the barriers are less sure. The edges are read just behind the relaxed atoms.", "The joined cell has rearranged, moving an atom of Pb in PbSe by 2.2 Å, and another search could end elsewhere.", "The comparison with measurements had no search of the whole zone, and took every spin–orbit shift from r²SCAN, so it doesn't test how the edges of PbSe are found here."], "why_null": "Values of electron_barrier_eV, hole_barrier_eV and interface_dipole_eV that aren't known to be sound are left out."}, "run_times": ["structure search with the learned potential PET-MAD and D3 (32 atoms): 107 s on 16 vCPUs (AMD EPYC).", "r²SCAN+rVV10 potentials and edges of a bulk crystal in our DFT code (2 atoms): 4 s on 16 vCPUs (AMD EPYC).", "HSE06 band edges of a bulk crystal in our DFT code (2 atoms): 6 s on 16 vCPUs (AMD EPYC).", "r²SCAN+rVV10 relaxation of a slab in our DFT code, 3 runs (16 to 32 atoms): 39 to 206 s each on 16 vCPUs (Intel Xeon).", "r²SCAN+rVV10 single point of a slab in our DFT code, 3 runs (16 to 32 atoms): 17 to 188 s each on 16 vCPUs (AMD EPYC, Intel Xeon).", "HSE06 band edges of PbSe, at listed points and over the zone, in our DFT code (2 atoms): 9 s on 16 vCPUs (Intel Xeon).", "HSE06 band edges of PbSe over the zone, without and with spin–orbit coupling, each started from r²SCAN, in our DFT code (2 atoms): 41 s on 16 vCPUs (Intel Xeon)."]}